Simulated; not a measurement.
{"formula": "TaVW4", "space_group": "P4/mmm", "property": "optical response and colour of a metal", "method": {"name": "r²SCAN", "program": "dft", "known_error": "In our tests on 21 metals, its reflectance near 633 nm missed the measured one by 4 percentage points in the median, but by 19 to 28 in copper, TiN and AuAl₂, and in an earlier test by 38 in VN."}, "notes": ["The spectrum is that of independent particles, without local fields or spin–orbit coupling. The free electrons' damping isn't calculated, but taken as 0.1 eV. The transitions between bands are smeared by 0.1 eV, and their lifetimes, which would smooth peaks and dips, are left out.", "A reflectance is a flat surface's at normal incidence, and the colour is that of its mirror reflection in daylight. They and ε are means over polarisations. The film is free-standing and has that mean ε, and the sunlight is AM1.5G. The sphere is far smaller than the wavelength, and a value for a range is a mean over photon energy.", "The lowest plasmon is taken as the first energy at which ε₁ rises through zero with an ε₂ under 2, or under 5 if that zero is sharp. The strongest peak of energy loss can lie far higher. Over 8 eV ε₁ often grazes zero, so the plasmon can be many eV wide, and another zero could have counted. Its energy hasn't been tested against measurement."], "structure": {"cell": {"a": 3.154, "c": 9.482}, "sites": [["Ta", "1a", 0, 0, 0], ["V", "1d", 0.5, 0.5, 0.5], ["W", "2g", 0, 0, 0.339], ["W", "2h", 0.5, 0.5, 0.1753]], "relaxed_in": "r²SCAN", "starting_structure": "a calculated one from the Alexandria database"}, "values": {"unscreened_plasma_energy_of_free_electrons_eV": 6.56, "least_unscreened_plasma_energy_over_polarisations_eV": 6.11, "polarisation_of_plasmon_and_onset": "none, as they are those of the mean ε", "lowest_plasmon_eV": 15.49, "interband_onset_eV": null, "reflectance_percent": {"450 nm": 54, "550 nm": 53, "633 nm": 56, "650 nm": 57}, "permittivity_at_633_nm": {"ε1": -0.97, "ε2": 22}, "interband_ε2": {"0.5 eV": 65, "0.75 eV": 43, "1 eV": 35, "1.25 eV": 34, "1.5 eV": 29, "2 eV": 21, "3 eV": 20, "5 eV": 22}, "plasmonic_quality_−ε1/ε2_at_633_nm": 0.04, "colour_CIELAB": {"L*": 78, "a*": 1, "b*": 0, "C*": 1}, "sunlight_absorbed_by_an_opaque_piece_percent": 37, "daylight_through_a_10_nm_film_percent": 20, "width_of_hyperbolic_range_eV": 0.0, "absorption_of_a_small_sphere_in_water_um2_per_um3": {"400 to 700 nm": 11, "700 to 1350 nm": 4.3}, "mean_interband_ε2_from_800_to_2500_nm": 39}, "ground_state": {"method": "r²SCAN", "program": "dft", "energy_above_hull_meV_per_atom": 15, "magnetic_order": "none"}, "notes_on_the_results": {"notes": ["The free electrons' plasma energy is 6.56 eV (6.8 across c and 6.1 along c). The mean ε₁ first rises through zero at 2.01 eV, but with an ε₂ of 21 that is too damped to count as a plasmon. The lowest zero that is sharp, or has little loss, is the plasmon at 15.49 eV.", "Up to 8 eV, the mean ε₂ of the transitions between bands has a local peak of 22 at 5.1 eV. It is already over 1 at 0.3 eV, the lowest energy that is looked at, so no onset is given. A clear window, in which it stays under 1 just above the plasmon, is looked for only where the plasmon lies under 5 eV.", "The absorption of a small sphere of it in water has no strong, clear peak between 0.5 and 5 eV, but rises to 24 μm² per μm³ by 5 eV. The sphere's plasmon needs ε₁ near −3.5 and a small ε₂.", "From 4.98 eV to 5.14 eV, ε₁ is negative for one polarisation and positive for another. But to count as hyperbolic it has to be larger in size than ε₂ in both, and no such range is 0.05 eV wide. Within that stretch it comes nearest at 5.04 eV, where ε is −1.1 + 23i across c and 1.1 + 21i along c."]}, "run_times": {"this_property": ["r²SCAN single point with independent-particle optics (6 atoms, 588 k-points, 147-point k-mesh for the optics, 101 bands, k·p interpolation between the k-points): 48 s on 4 vCPUs (AMD EPYC)."]}}